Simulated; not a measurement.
{"formula": "MoIr5Ga4", "space_group": "P4/mmm", "property": "Mössbauer parameters", "of": {"nucleus": "193Ir"}, "method": {"name": "r²SCAN", "program": "dft", "known_error": "These runs use's own PAW data, which differ from the ground state's."}, "notes": ["Spin–orbit coupling is left out, which can move the gradients at and beside Ir. In our tests it moved some heavy elements' by next to nothing, and Bi's in Bi₂Se₃ by over half."], "structure": {"cell": {"a": 2.895, "c": 16.744}, "sites": [["Mo", "1a", 0, 0, 0], ["Ir", "1d", 0.5, 0.5, 0.5], ["Ir", "2h", 0.5, 0.5, 0.1099], ["Ir", "2h", 0.5, 0.5, 0.3044], ["Ga", "2g", 0, 0, 0.2082], ["Ga", "2g", 0, 0, 0.4026]], "relaxed_in": "r²SCAN", "starting_structure": "a calculated one from the Alexandria database"}, "values": {"sites": {"Ir1": {"isomer_shift_mm_per_s": -0.96, "quadrupole_splitting_mm_per_s": 2.88, "Vzz_1e21_V_per_m2": 18.7, "asymmetry": 0, "Vzz_axis": "along c"}, "Ir2": {"isomer_shift_mm_per_s": 0.12, "quadrupole_splitting_mm_per_s": 1.05, "Vzz_1e21_V_per_m2": 6.79, "asymmetry": 0, "Vzz_axis": "along c"}, "Ir3": {"isomer_shift_mm_per_s": -1.01, "quadrupole_splitting_mm_per_s": 2.7, "Vzz_1e21_V_per_m2": 17.5, "asymmetry": 0, "Vzz_axis": "along c"}}, "mean_isomer_shift_mm_per_s": -0.55}, "ground_state": {"method": "r²SCAN", "program": "dft", "energy_above_hull_meV_per_atom": 57, "magnetic_order": "none"}, "notes_on_the_results": {"notes": ["The parameters are for atoms at rest. Velocities are for the γ ray of 73 keV. The splitting has the sign of eQVzz, for the ground level's tabulated quadrupole moment Q of +751 mb (Stone, IAEA, INDC(NDS)-0833, 2021). A site's number counts its element's sites in the structure's order.", "By Löwdin's projections in the DFT code, Ir1's d orbitals hold 8.15 electrons, and dxy + dx²−y² − (dxz + dyz)/2 − dz² is −0.04, with z along the axis of Vzz; Ir2's d orbitals hold 7.99 electrons, and dxy + dx²−y² − (dxz + dyz)/2 − dz² is −0.05, with z along the axis of Vzz; Ir3's d orbitals hold 8.16 electrons, and dxy + dx²−y² − (dxz + dyz)/2 − dz² is −0.04, with z along the axis of Vzz. These counts move charge from anions to cations, so they compare only between sites with like neighbours, and to about 0.03 electron. A positive imbalance makes Vzz more positive, but uneven p orbitals, which aren't counted, often outweigh it.", "The isomer shift is against Ir metal, from the density at the nucleus by a straight line that is fitted to the measured shifts of 7 sites. So few sites make the known error itself unsure, and five of them are complex ions, which we calculated in salts of our own choice."]}, "run_times": {"this_property": ["r²SCAN single point with electric field gradients (10 atoms, 2,904 k-points): 72 s on 4 vCPUs (Intel Xeon).", "r²SCAN single point with electric field gradients on a coarser k-mesh as a check (10 atoms, 1,452 k-points): 28 s on 4 vCPUs (Intel Xeon).", "r²SCAN single point (10 atoms, 576 k-points): 26 s on 4 vCPUs (AMD EPYC).", "Together these used 8.4 vCPU-minutes."]}}